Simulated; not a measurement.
{"formula": "La3O3S", "space_group": "R-3", "property": "lattice thermal conductivity", "of": {"temperature_K": 600}, "method": {"name": "the phonons' Boltzmann equation with three-phonon, four-phonon and isotope scattering, and wave-like tunnelling between branches, on forces from r²SCAN", "program": "The DFT code, phono3py 4.13 and FourPhonon 1.3, with our own scripts for the force constants", "known_error": "In our test of r²SCAN near 300 K on 7 crystals with such strongly damped phonons, it was typically a factor of 1.4 from the measured value, and mostly too low."}, "notes": ["The crystal is taken as perfectly ordered, and any mixing of its elements on one kind of site, as in a solid solution, would usually lower the conductivity, and greatly if their masses differ widely.", "The conductivity is a mean over directions, for the perfect lattice as it is at 0 K, whether or not that survives to this temperature.", "The force constants were fitted to the forces in 100 randomly displaced supercells, with Born charges found by perturbation theory with r²SCAN.", "The strongest bonds set the cubic forces' share, which says little of a loosely held atom.", "The carriers' medians are weighted by the heat that each mode carries, and that of the free path needn't be the product of the other two. These medians follow whichever modes still carry the heat, so more scattering can raise them.", "Branches are counted from the lowest at each wavevector.", "The phonons' mesh has 729 wavevectors, and a listed mode's share of the heat is that of all its equivalent wavevectors together. The modes nearest Γ also stand for the longer waves that the mesh misses, so their shares, and those of the lowest frequencies, depend on the mesh.", "Tunnelling between branches is in the conductivity, and is left out of the shares of the heat and of the medians.", "Wavevectors q are in the reciprocal axes of the conventional cell."], "caution": "Some of these results are doubtful; see the notes after them.", "structure": {"cell": {"a": 7.016, "c": 20.788}, "sites": [["La", "18f", 0.0003, 0.3334, 0.26], ["O", "18f", 0.0007, 0.6684, 0.6235], ["S", "6c", 0, 0, 0.1667]], "relaxed_in": "r²SCAN", "starting_structure": "a calculated one from the Alexandria database"}, "values": {"conductivity_W_per_m_K": 4.1, "conductivity_by_axis_W_per_m_K": {"a": 4.6, "b": 4.6, "c": 2.9}, "isotopically_pure_conductivity_W_per_m_K": 4.1, "conductivity_in_100_nm_grains_W_per_m_K": 2.8, "conductivity_by_axis_within_one_100_nm_grain_W_per_m_K": {"a": 3.2, "b": 3.2, "c": 1.8}, "frequency_below_which_heat_is_carried_in_100_nm_grains_cm-1": {"50%": 62, "90%": 125}, "percent_of_heat_by_the_lowest_three_branches_in_100_nm_grains": 75, "lattice_thermal_diffusivity_mm2_per_s": 2.1, "isochoric_heat_capacity_MJ_per_m3_K": 1.9, "heat_carriers": {"median_free_path_nm": 38, "median_speed_km_per_s": 2.6, "median_lifetime_ps": 13, "percent_of_heat_capacity_that_carries_half_the_heat": 0.94}, "frequency_below_which_heat_is_carried_cm-1": {"50%": 51, "90%": 103}, "percent_of_heat_by_frequency_cm-1": {"0 to 20": 5, "20 to 40": 28, "40 to 60": 28, "60 to 80": 16, "80 to 100": 11, "100 to 120": 4, "120 to 140": 3, "over 140": 5}, "percent_of_heat_by_branch": {"1": 33, "2": 20, "3": 31, "4": 2, "5": 3, "6": 1, "7 to 42": 11}, "modes_that_carry_the_most_heat": [{"branch": 3, "at": "q = (1/9, 0, 0)", "equivalent_wavevectors": 6, "frequency_cm-1": 32, "speed_km_per_s": 5.1, "lifetime_ps": 44, "percent_of_heat": 6.7}, {"branch": 1, "at": "q = (1/9, 0, 0)", "equivalent_wavevectors": 6, "frequency_cm-1": 16, "speed_km_per_s": 2.7, "lifetime_ps": 100, "percent_of_heat": 4.2}, {"branch": 3, "at": "q = (0, 0, 1/3)", "equivalent_wavevectors": 2, "frequency_cm-1": 25, "speed_km_per_s": 4.7, "lifetime_ps": 90, "percent_of_heat": 3.6}, {"branch": 3, "at": "q = (1/9, 0, 1/3)", "equivalent_wavevectors": 6, "frequency_cm-1": 41, "speed_km_per_s": 4.8, "lifetime_ps": 24, "percent_of_heat": 2.7}, {"branch": 3, "at": "q = (0, 1/9, 1/3)", "equivalent_wavevectors": 6, "frequency_cm-1": 41, "speed_km_per_s": 4.9, "lifetime_ps": 23, "percent_of_heat": 2.7}, {"branch": 1, "at": "q = (1/9, 0, 1/3)", "equivalent_wavevectors": 6, "frequency_cm-1": 22, "speed_km_per_s": 2.7, "lifetime_ps": 49, "percent_of_heat": 1.8}, {"branch": 1, "at": "q = (2/9, −1/9, 1/3)", "equivalent_wavevectors": 6, "frequency_cm-1": 31, "speed_km_per_s": 2.5, "lifetime_ps": 69, "percent_of_heat": 1.7}, {"branch": 1, "at": "q = (0, 1/9, 1/3)", "equivalent_wavevectors": 6, "frequency_cm-1": 22, "speed_km_per_s": 2.7, "lifetime_ps": 46, "percent_of_heat": 1.6}], "heat_capacity_weighted_anharmonic_linewidth_percent_of_frequency": 4.4, "cubic_forces_at_classical_thermal_displacements_percent_of_harmonic": 22, "four_phonon_percent_of_heat_carrying_phonons_scattering": 6, "tunnelling_percent_of_conductivity": 8}, "ground_state": {"method": "r²SCAN", "program": "dft", "energy_above_hull_meV_per_atom": 20, "magnetic_order": "none"}, "notes_on_the_results": {"notes": ["The conductivity would be 7% higher without four-phonon scattering, and 1% lower in the relaxation-time approximation.", "Our own correction for the longest sound waves, which phono3py's mesh samples poorly, gives 11% of the conductivity.", "The grains' walls are taken to scatter every phonon. The conductivity in grains includes 0.31 W/(m K) of tunnelling, which was calculated again with the walls' scattering added to the modes' widths. The values by axis within one grain include tunnelling.", "Tunnelling isn't calculated again for the mean values without four-phonon scattering and with one isotope of each element, but is held at 0.31 W/(m K).", "By the fitted force constants, the lowest optical mode at Γ is 97 cm⁻¹, moving the atoms mostly perpendicular to c, with 98% of its kinetic energy on La; and the lowest mode of the waves that double the cell, at q = (0, 0, 3/2), is 54 cm⁻¹, moving the atoms mostly perpendicular to c, with 91% of its kinetic energy on La. A mode can be low because its atoms are heavy, so these shares needn't show which atom is held most loosely.", "At 600 K its phonons are strongly damped. Heat then also shifts their frequencies, which is left out, and can change the value by a third or more.", "A separate calculation of its harmonic spectrum, by frozen waves, found no imaginary mode at its own wavevectors.", "The remaining notes are on the crystal's structure and ground state.", "In r²SCAN, a gap as narrow as this crystal's is often half the real one, or less."]}, "run_times": {"this_property": ["Drawing of randomly displaced supercells: 2 s on 4 vCPUs (Intel Xeon).", "r²SCAN single point, 104 runs: from 16 s (42 atoms, 18 k-points) to 1.7 min (70 atoms, 36 k-points) on 16 vCPUs (AMD EPYC), summing to 68 min.", "r²SCAN DFPT permittivity and Born charges with their ground state (14 atoms, 162 k-points, further k-points of its own for the field's response): 78 s on 16 vCPUs (AMD EPYC).", "phono3py and FourPhonon, phonon Boltzmann transport with three-phonon scattering and randomly sampled four-phonon processes, after a fit of force constants to given forces (14 atoms, 729 three-phonon q-points): 6.5 min on 16 vCPUs (AMD EPYC).", "Together these used 20 vCPU-hours."]}}